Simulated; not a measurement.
{"formula": "Cu2GaCrO4", "space_group": "P-3m1", "property": "band gap", "method": {"name": "HSE06, without phonons or spin–orbit coupling", "program": "dft", "known_error": "In our tests on 44 magnetic insulators of 3d metals, HSE06 missed the measured gap, mostly an edge of absorption, by 0.7 eV on average, and was usually too wide."}, "notes": ["Whether the gap is direct is judged in the zone of the magnetic cell, which is 4 times as large as the crystal's primitive cell and folds its bands.", "Excitations within a partly filled d shell can absorb light far below this gap.", "The remaining notes are on the crystal's structure and ground state.", "r²SCAN+U can choose the wrong magnetic order, or give one to a crystal that really has none."], "caution": "The crystal's structure or ground state is in some doubt; see the notes after the results.", "structure": {"cell": {"a": 2.969, "c": 11.415}, "sites": [["Cu", "2d", "1/3", "2/3", 0.2505], ["Ga", "1a", 0, 0, 0], ["Cr", "1b", 0, 0, 0.5], ["O", "2d", "1/3", "2/3", 0.0883], ["O", "2d", "1/3", "2/3", 0.4112]], "relaxed_in": "r²SCAN+U (U = 1 eV on Cr)", "starting_structure": "a calculated one from the Open Quantum Materials Database"}, "values": {"band_gap_eV": 2.85, "gap_type": "indirect", "least_direct_gap_eV": 2.93, "sizes_of_the_largest_moments_within_atomic_spheres_μB": {"Cr": 2.46}}, "measured": ["Measured on CuGa0.5Cr0.5O2 (alloy, rhombohedral delafossite, R-3m): optical gap 3.2 eV (film, 10 K, UV-Vis transmittance).", "Measured on CuGa0.5Cr0.5O2 (alloy, rhombohedral delafossite, R-3m): optical gap 3.13 eV (film, 300 K, UV-Vis transmittance).", "Measured on CrGa(CuO2)2 (alloy, 3-layer polytype, R-3m): smallest direct gap 3.2 eV (film, 10 K, transmittance).", "Measured on CrGa(CuO2)2 (alloy, 3-layer polytype, R-3m): smallest direct gap 3.13 eV (film, 300 K, transmittance)."], "ground_state": {"method": "r²SCAN+U", "program": "dft", "energy_above_hull_meV_per_atom": 0, "band_gap_eV": 1.7, "magnetic_order": "antiferromagnetic"}, "notes_on_the_results": {"notes": ["The remaining notes are on the crystal's structure and ground state.", "In its magnetic order, a distortion shifts atoms by up to 0.01 Å, which is averaged out in the structure that is given."]}, "run_times": {"this_property": ["HSE06 single point with band energies (32 atoms, 25 k-points, bands at 6 k-points, spin-polarised): 90 s on 16 vCPUs (AMD EPYC)."]}}